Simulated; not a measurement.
{"formula": "Rb3La2SmTe6", "space_group": "C2/m", "property": "effective masses", "method": {"name": "r²SCAN+rVV10 without spin–orbit coupling or phonons, as the bare bands' conductivity masses, averaged over each edge's carriers at 300 K", "program": "Our DFT code and BoltzTraP2 26.3.1", "known_error": "We have no test with 4f electrons in the core, and in our tests against HSE06 with spin–orbit coupling, r²SCAN's mean masses were 8% off for the electrons of 12 semiconductors and 13% off for the holes of nine, which were mostly too light."}, "notes": ["A carrier's mass is the harmonic mean over directions.", "The distance to the next band is the least at one k-point, among the states within 0.1 eV of the edge.", "Spin–orbit coupling on its heavy atoms can change the masses markedly.", "Real 4f levels, which are left out, can lie within the gap, and then take the place of a band edge.", "Coordinates of k are in the reciprocal axes of the conventional cell.", "The remaining notes are on the crystal's structure and ground state.", "Sm is calculated as trivalent, with its 4f electrons held in the core, so their moment and levels are left out. Its PAW file is pslibrary's, regenerated with an added f projector that was set by agreement with VASP.", "Sm's empty 4f level may really lie below the conduction band, and narrow the gap.", "The ground state leaves out spin–orbit coupling, which may narrow its gap.", "The gap in r²SCAN+rVV10 is typically 20 to 30% too narrow, by our tests."], "values": {"electron_mass_mₑ": 0.56, "electron_masses_by_direction_mₑ": {"along b": 0.51, "along a": 0.52, "normal to the ab plane": 0.7}, "electron_density_of_states_mass_mₑ": 1.4, "effective_density_of_conduction_states_at_300_K_per_cm3": 4.2e+19, "conduction_bottom_at": "zone-boundary point k = (0, 1, 0)", "distance_to_the_next_conduction_band_eV": 0.16, "hole_mass_mₑ": 0.71, "hole_masses_by_direction_mₑ": {"along b": 0.52, "along a": 0.52, "normal to the ab plane": 2.6}, "hole_density_of_states_mass_mₑ": 1.3, "effective_density_of_valence_states_at_300_K_per_cm3": 3.8e+19, "valence_top_at": "Γ", "distance_to_the_next_valence_band_eV": 0.0}, "structure": {"cell": {"a": 8.07, "b": 13.978, "c": 8.846, "beta": 107.71}, "sites": [["Rb", "2a", 0, 0, 0], ["Rb", "4g", 0, 0.3314, 0], ["La", "4h", 0, 0.1664, 0.5], ["Sm", "2d", 0, 0.5, 0.5], ["Te", "4i", 0.2435, 0, 0.7091], ["Te", "8j", 0.2326, 0.3368, 0.7083]], "relaxed_in": "r²SCAN+rVV10", "starting_structure": "a calculated one from the Alexandria database"}, "ground_state": {"method": "r²SCAN+rVV10", "program": "our DFT code", "energy_above_hull_meV_per_atom": 2, "magnetic_order_without_4f_moments": "none"}, "notes_on_the_results": {"notes": ["Two bands meet at the valence top, to within 5 meV."]}, "run_times": {"this_property": ["Our DFT code, r²SCAN+rVV10 single point with band energies, 6 runs (12 atoms, 3×3×3 k-mesh): from 13 s (bands at 261 k-points) to 35 s (bands at 256 k-points) on 16 vCPUs, summing to 2.0 min.", "BoltzTraP2, band interpolation and Boltzmann transport (12 atoms, 6 bands, 781 irreducible k-points): 20 s on 4 vCPUs (Intel Xeon).", "Together these used 33 vCPU-minutes."]}}